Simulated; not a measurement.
{"formula": "C16H14Cl2O2", "space_group": "P-1", "property": "Bader charges", "method": {"name": "r²SCAN+rVV10, with Bader's analysis of the density", "program": "our DFT code", "known_error": "In our tests on over 100 crystals, our DFT code's and VASP's mean charges of an element differed by 0.01 e in the median, and by about 0.3 e at most, in perchlorates, where our DFT code's match a calculation with all the electrons."}, "notes": ["Sites are numbered by element in the order of the structure's list, and are given only where an element's atoms differ by 0.05 e or more.", "A Bader charge is not an oxidation state: in a salt it's usually smaller, and in an alloy it also counts how the atoms share the space.", "Our own script averages the atoms' charges, and gives any maximum of the density on a bond between two like atoms of a non-metal or metalloid to those atoms.", "The remaining notes are on the crystal's structure and ground state.", "In a crystal of molecules, the gap in r²SCAN+rVV10 was typically 35 to 45% narrower than by G₀W₀ in our tests."], "values": {"mean_charges_e": {"C": 0.12, "H": 0.06, "O": -1.11, "Cl": -0.26}, "charges_of_unlike_sites_e": {"C1": 0.05, "C2": -0.04, "C3": 0.01, "C4": -0.04, "C5": -0.01, "C6": 1.02, "C7": 0.02, "C8": -0.04, "C9": -0.03, "C10": -0.04, "C11": 0.0, "C12": 0.47, "C13": 0.47, "C14": 0.0, "C15": -0.01, "C16": 0.01, "H1": 0.06, "H2": 0.06, "H3": 0.09, "H4": 0.07, "H5": 0.09, "H6": 0.07, "H7": 0.02, "H8": 0.04, "H9": 0.08, "H10": 0.06, "H11": 0.1, "H12": 0.08, "H13": 0.06, "H14": 0.03}, "mean_basin_volumes_Å3": {"C": 9.8, "H": 6.4, "O": 13.6, "Cl": 29.6}}, "structure": {"cell": {"a": 7.353, "b": 10.005, "c": 11.04, "alpha": 64.11, "beta": 84.1, "gamma": 70.77}, "sites": [["C", "2i", 0.0112, 0.2016, 0.1806], ["C", "2i", 0.025, 0.2837, 0.3669], ["C", "2i", 0.0748, 0.2912, 0.239], ["C", "2i", 0.0904, 0.3624, 0.4213], ["C", "2i", 0.1563, 0.0404, 0.2156], ["C", "2i", 0.193, 0.8063, 0.7856], ["C", "2i", 0.1945, 0.3811, 0.1686], ["C", "2i", 0.2057, 0.4533, 0.3475], ["C", "2i", 0.2142, 0.9841, 0.1178], ["C", "2i", 0.2356, 0.9458, 0.3466], ["C", "2i", 0.2581, 0.4632, 0.22], ["C", "2i", 0.331, 0.9836, 0.7849], ["C", "2i", 0.3622, 0.9635, 0.6551], ["C", "2i", 0.3549, 0.8396, 0.1482], ["C", "2i", 0.3756, 0.801, 0.3794], ["C", "2i", 0.4368, 0.7513, 0.2783], ["H", "2i", 0.0016, 0.267, 0.0709], ["H", "2i", 0.0502, 0.3529, 0.5214], ["H", "2i", 0.0656, 0.7862, 0.5749], ["H", "2i", 0.151, 0.0545, 0.0158], ["H", "2i", 0.19, 0.9856, 0.4249], ["H", "2i", 0.2562, 0.516, 0.3887], ["H", "2i", 0.228, 0.0986, 0.7688], ["H", "2i", 0.2943, 0.6886, 0.8064], ["H", "2i", 0.3486, 0.5327, 0.1607], ["H", "2i", 0.3495, 0.0716, 0.5648], ["H", "2i", 0.4009, 0.7981, 0.0709], ["H", "2i", 0.4385, 0.7291, 0.4811], ["H", "2i", 0.4639, 0.9648, 0.8344], ["H", "2i", 0.5003, 0.8742, 0.6599], ["O", "2i", 0.2052, 0.9108, 0.6513], ["O", "2i", 0.2496, 0.8632, 0.8685], ["Cl", "2i", 0.271, 0.3912, 0.011], ["Cl", "2i", 0.3732, 0.4224, 0.6853]], "relaxed_in": "r²SCAN+rVV10", "starting_structure": "a measured one from the Crystallography Open Database"}, "ground_state": {"method": "r²SCAN+rVV10", "program": "our DFT code", "energy_above_hull_meV_per_atom": 223, "magnetic_order": "none"}, "notes_on_the_results": {"notes": ["The basins leave out 3% of the cell, where the density is under 0.001 electrons per bohr³.", "The remaining notes are on the crystal's structure and ground state.", "Its volume ends 7% smaller than in the measured structure from which it began. The calculation leaves out thermal and zero-point expansion."]}, "run_times": {"this_property": ["Our DFT code, r²SCAN+rVV10 single point with Bader charges (68 atoms, 60 k-points): 56 s on 16 vCPUs (Intel Xeon)."]}}